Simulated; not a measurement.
{"material": "amorphous Ge₁₀Se₉₀", "family": "infrared chalcogenide glasses", "design": {"base": "Se", "second": "Ge", "second_percent": 10, "third": null, "third_percent": 0, "fourth": null, "fourth_percent": 0}, "nominal_atomic_percent": {"Ge": 10.0, "Se": 90.0}, "method": "One cell of this glass, which learned potentials quenched from the melt and DFT then relaxed. One cell's values scatter about the glass's. The melts were cooled under a load, which was chosen to bring six trial glasses near their measured densities. So fast a quench leaves more disorder than a real glass has, and the composition may really crystallise or unmix. VASP then calculated the cells in r²SCAN+rVV10 at one k-point, without spin. A cell counts as relaxed if no force is over 0.15 eV/Å. A learned potential proposes how the ions follow a strain or a field, and directions in which it slides are pinned. That can leave one cell's modulus a fifth too high. The moduli are Voigt's averages, an upper bound. Neighbours are counted within 0.4 Å of the sum of their covalent radii but not across four-membered rings, and their means are over the atoms. The mean bond length averages each kind of bond's median. The formation energy is from the elements' crystals and molecules, whose runs had their own cutoff and k-meshes, with no correction. The electrons' responses are plain r²SCAN's. The spectrum is of independent electrons on a finer mesh, with the empty bands raised by HSE06's shift. Tauc's line is fitted where α is 100,000 to 400,000 per cm. The index is at 1550 nm, from that spectrum alone. The index leaves out the defects' absorption, below the Tauc gap or under 0.25 eV in r²SCAN. A nearly gapless cell's index can be a fifth from the others'.", "check_against_measurements": {"summary": "Against measurements on chalcogenide films and glasses, this method's mean error, and its root-mean-square error in a change, were: density 3% low and 4% (32 cases, and 1 with no value); Young's modulus 14% low and 20% (32 cases); index 7% high and 11% (18 cases); dielectric constant κ 4% high and 24% (8 cases, and 2 with no value); Tauc gap 22% low and 29% (27 cases). Over amorphous materials of all sorts, they were 1% high and 2% for 50 bond lengths, and 1% high and 13% for 53 coordination numbers. Between like materials the Tauc gap did no better than predicting no change. There were too few cases to judge dielectric constant κ. No formation energy or thermal conductivity was compared.", "properties": {"density": {"bar": "met", "least_change_taken_as_resolved": "10%"}, "Young's modulus": {"bar": "missed, with an error in a change of 20%, against a bar of 13% and 44% for predicting no change", "least_change_taken_as_resolved": "22%"}, "refractive index": {"bar": "missed, with an error in a change of 11%, against a bar of 3.5% and 22% for predicting no change", "least_change_taken_as_resolved": "13%"}, "mean bond length": {"bar": "missed, with an error in a change of 2.7% among films, against a bar of 2% and 22% for predicting no change", "least_change_taken_as_resolved": "4%"}, "mean coordination number": {"bar": "missed, with an error in a change of 13% (15% among films), against a bar of 10% and 69% for predicting no change", "least_change_taken_as_resolved": "17%"}}, "failed": {"Tauc gap, between like materials": "an error in a change of 29%, against a bar of 9% and 24% for predicting no change"}}, "atoms_in_the_cell": {"Ge": 10, "Se": 90}, "density_g_per_cm3": 4.311, "youngs_modulus_gpa": 14.072, "mean_coordination": 2.2, "mean_bond_length_angstrom": 2.374, "formation_energy_ev_per_atom": 0.012, "refractive_index": 2.678, "tauc_gap_ev": 1.475, "bulk_modulus_gpa": 12.693, "shear_modulus_gpa": 5.35, "hse06_gap_between_levels_at_gamma_ev": 0.26, "failures": ["It gave no response to a field. Its gap in r²SCAN is under 0.25 eV, which is too narrow for a finite field."], "structure_from_the_learned_potential": {"cubic_cell_side_angstrom": 14.568, "positions_angstrom": {"Ge": [[10.166, 7.212, 13.161], [12.046, 9.997, 13.569], [11.739, 2.723, 13.69], [0.925, 7.346, 4.699], [3.577, 8.7, 2.57], [13.767, 4.38, 10.851], [2.299, 5.793, 11.021], [7.486, 1.932, 8.218], [6.903, 12.214, 3.291], [9.583, 11.816, 5.598]], "Se": [[13.753, 6.59, 9.942], [6.248, 6.314, 8.584], [11.339, 13.0, 11.151], [0.811, 1.264, 9.279], [8.338, 3.641, 6.838], [6.744, 2.972, 10.258], [7.37, 11.913, 11.059], [10.73, 6.214, 7.713], [3.604, 10.295, 11.065], [10.527, 3.991, 8.183], [2.123, 12.485, 8.47], [7.868, 7.048, 1.368], [12.534, 12.236, 14.185], [4.477, 8.07, 0.441], [6.543, 10.639, 1.55], [0.393, 5.261, 5.705], [8.837, 8.773, 4.173], [0.791, 7.619, 11.337], [2.845, 1.805, 8.248], [7.245, 11.323, 5.45], [2.206, 2.022, 5.97], [10.013, 1.125, 14.222], [7.25, 3.998, 3.313], [12.485, 6.637, 13.602], [13.854, 11.659, 1.483], [10.58, 0.765, 7.133], [6.095, 3.558, 5.267], [2.476, 10.814, 2.27], [1.862, 8.957, 6.179], [12.683, 9.428, 5.802], [3.399, 12.007, 4.092], [7.95, 1.96, 0.412], [14.103, 2.178, 3.737], [9.77, 9.413, 13.886], [9.043, 0.241, 8.91], [4.934, 13.612, 3.341], [7.249, 1.1, 11.61], [12.64, 1.606, 2.063], [12.411, 0.481, 11.012], [14.392, 8.726, 7.363], [12.57, 2.613, 5.507], [4.8, 8.923, 4.575], [7.077, 7.148, 6.529], [2.016, 14.105, 0.114], [2.569, 4.204, 5.318], [9.616, 6.917, 3.045], [8.079, 12.445, 13.255], [4.216, 12.179, 7.382], [2.383, 8.668, 14.086], [2.675, 5.587, 8.664], [13.846, 2.992, 8.883], [1.941, 1.481, 1.393], [5.798, 13.487, 8.419], [12.612, 9.654, 11.227], [2.714, 10.791, 13.179], [1.839, 10.384, 9.518], [11.126, 4.203, 4.578], [4.689, 3.877, 12.832], [1.861, 0.285, 12.434], [13.304, 0.99, 13.142], [12.786, 12.301, 6.52], [12.64, 12.943, 3.097], [9.223, 8.983, 9.886], [5.471, 6.591, 4.948], [12.51, 3.818, 1.031], [13.221, 8.458, 0.363], [9.531, 6.89, 10.855], [13.348, 11.764, 10.65], [1.144, 4.006, 12.137], [7.88, 1.742, 2.755], [8.631, 5.695, 14.248], [3.828, 13.99, 11.53], [9.722, 14.055, 4.656], [13.581, 8.46, 3.813], [11.772, 6.228, 5.486], [5.867, 0.808, 6.899], [5.387, 0.614, 12.897], [4.159, 2.316, 1.627], [12.624, 14.384, 7.702], [4.465, 6.044, 12.03], [14.294, 12.97, 4.754], [10.268, 11.311, 7.71], [10.55, 10.436, 3.799], [6.153, 12.397, 0.01], [2.135, 6.811, 2.749], [4.166, 7.383, 8.652], [7.055, 9.647, 10.593], [8.84, 13.36, 2.528], [4.142, 4.362, 0.593], [11.519, 4.151, 11.805]]}}, "structure_relaxed_by_dft": {"cubic_cell_side_angstrom": 14.45, "positions_angstrom": {"Ge": [[10.071, 7.085, 13.075], [11.833, 9.954, 13.489], [11.666, 2.662, 13.624], [0.965, 7.353, 4.629], [3.608, 8.695, 2.496], [13.633, 4.379, 10.81], [2.271, 5.809, 10.969], [7.395, 1.853, 8.2], [6.948, 12.155, 3.163], [9.498, 11.68, 5.57]], "Se": [[13.679, 6.588, 9.884], [6.196, 5.991, 8.369], [11.322, 12.957, 11.009], [0.856, 1.373, 9.101], [8.362, 3.447, 6.733], [6.558, 2.937, 10.157], [7.456, 11.85, 10.894], [10.688, 6.205, 7.716], [3.642, 10.229, 10.946], [10.403, 4.003, 8.159], [1.991, 12.471, 8.495], [7.694, 6.888, 1.294], [12.261, 12.207, 14.138], [4.498, 7.938, 0.385], [6.619, 10.54, 1.457], [0.431, 5.237, 5.572], [8.576, 8.697, 4.117], [0.738, 7.61, 11.377], [2.868, 1.973, 8.076], [7.154, 11.267, 5.343], [2.248, 2.016, 5.772], [9.936, 1.024, 14.046], [7.195, 3.976, 3.198], [12.399, 6.619, 13.517], [13.733, 11.598, 1.426], [10.458, 0.725, 7.153], [6.091, 3.574, 5.135], [2.532, 10.807, 2.158], [1.914, 8.939, 6.134], [12.577, 9.299, 5.842], [3.443, 12.021, 3.974], [7.87, 1.9, 0.298], [13.915, 1.94, 3.765], [9.565, 9.267, 13.772], [8.936, 0.172, 8.965], [4.997, 13.574, 3.138], [7.207, 1.119, 11.55], [12.336, 1.505, 2.139], [12.387, 0.566, 10.894], [14.344, 8.574, 7.332], [12.453, 2.517, 5.542], [4.734, 8.933, 4.572], [7.059, 7.077, 6.482], [1.889, 14.018, 0.06], [2.561, 4.169, 5.02], [9.302, 6.751, 3.067], [8.181, 12.394, 13.078], [4.005, 12.129, 7.275], [2.418, 8.669, 13.957], [2.526, 5.864, 8.576], [13.684, 3.066, 8.793], [1.829, 1.494, 1.343], [5.744, 13.283, 8.254], [12.37, 9.646, 11.14], [2.918, 10.804, 13.095], [1.786, 10.335, 9.523], [11.101, 4.195, 4.602], [4.572, 3.888, 12.991], [1.882, 0.391, 12.265], [13.275, 0.989, 13.054], [12.76, 12.161, 6.621], [12.473, 12.595, 3.207], [9.083, 8.73, 9.688], [5.48, 6.626, 4.785], [12.202, 3.748, 1.166], [13.073, 8.485, 0.417], [9.305, 6.689, 10.811], [13.33, 11.687, 10.66], [1.14, 3.963, 12.056], [7.801, 1.684, 2.65], [8.597, 5.491, 14.153], [3.792, 13.826, 11.415], [9.722, 13.93, 4.657], [13.464, 8.439, 3.791], [11.773, 6.226, 5.492], [5.845, 0.749, 6.777], [5.329, 0.561, 12.803], [4.072, 2.243, 1.69], [12.574, 14.302, 7.668], [4.506, 5.927, 11.865], [14.222, 12.668, 4.808], [10.071, 11.133, 7.703], [10.442, 10.262, 3.785], [6.23, 12.32, 14.376], [2.144, 6.821, 2.657], [4.309, 7.346, 8.799], [7.029, 9.593, 10.502], [8.922, 13.295, 2.453], [4.058, 4.399, 0.856], [11.382, 4.105, 11.766]]}}, "run_times": ["melt and quench on a learned NEP in LAMMPS, and an anneal on PET-MAD-S 1.6, 6 runs (100 atoms): 751 to 1,161 s each on 4 vCPUs (AMD EPYC, Intel Xeon).", "r²SCAN+rVV10 relaxation in VASP, 6 runs (100 atoms): 483 to 1,649 s each on 16 vCPUs (AMD EPYC).", "r²SCAN response to a field in VASP, 3 runs (100 atoms): 2,395 to 3,074 s each on 16 vCPUs (AMD EPYC).", "r²SCAN+rVV10 force constants in VASP, 3 runs (100 atoms): 571 to 719 s each on 16 vCPUs (AMD EPYC, Intel Xeon).", "r²SCAN+rVV10 elastic constants in VASP, 6 runs (100 atoms): 859 to 1,559 s each on 16 vCPUs (AMD EPYC, Intel Xeon).", "HSE06 levels in VASP, 4 runs (100 atoms): 207 to 353 s each on 16 vCPUs (AMD EPYC, Intel Xeon).", "r²SCAN optical spectrum in VASP, 4 runs (100 atoms): 537 to 723 s each on 16 vCPUs (AMD EPYC).", "r²SCAN response to a field in VASP, with no result: 138 s on 16 vCPUs (AMD EPYC)."]}